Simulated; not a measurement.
{"formula": "Ag2BiO3", "space_group": "Pnn2", "property": "electric field gradients and quadrupole couplings", "method": {"name": "r²SCAN", "program": "dft", "known_error": "In our tests on 74 crystals, 83 quadrupole couplings of various elements lay typically 10% from the measured ones, and within 25% four times in five, though small ones can be far off."}, "notes": ["The gradients are for atoms at rest. Vzz is the tensor's principal value of largest size. A coupling is the size of eQVzz/h, for the isotope's tabulated quadrupole moment Q (Stone, IAEA, INDC(NDS)-0833, 2021, and for Bi arXiv:2503.19488). A site's number counts its element's sites in the structure's order. The gradients are calculated with harder PAW data than usual, which can change the gradients at elements other than Bi by about a tenth.", "Spin–orbit coupling is left out, which can move the gradients at and beside Bi. In our tests it moved some heavy elements' by next to nothing, and Bi's in Bi₂Se₃ by over half.", "The remaining notes are on the crystal's structure and ground state.", "r²SCAN puts Cu's and Ag's filled d levels too high, so such a compound's gap is typically 0.8 to 1.5 eV too narrow, and can close."], "values": {"sites": {"Ag1": {"Vzz_1e21_V_per_m2": 19.3, "asymmetry": 0.27}, "Ag2": {"Vzz_1e21_V_per_m2": -19.1, "asymmetry": 0.28}, "Bi1": {"Vzz_1e21_V_per_m2": 13.2, "asymmetry": 0.29, "Vzz_axis": "towards a neighbouring O", "isotope": "209Bi", "quadrupole_coupling_size_MHz": 134, "highest_NQR_line_MHz": 22.2}, "Bi2": {"Vzz_1e21_V_per_m2": -1.25, "asymmetry": 0.66, "Vzz_axis": "at 54° to its shortest bond (to O)", "isotope": "209Bi", "quadrupole_coupling_size_MHz": 12.8, "highest_NQR_line_MHz": 2.05}, "O1": {"Vzz_1e21_V_per_m2": 10.5, "asymmetry": 0.68, "isotope": "17O", "quadrupole_coupling_size_MHz": 6.5, "highest_NQR_line_MHz": 1.81}, "O2": {"Vzz_1e21_V_per_m2": 5.3, "asymmetry": 0.57, "isotope": "17O", "quadrupole_coupling_size_MHz": 3.28, "highest_NQR_line_MHz": 0.932}, "O3": {"Vzz_1e21_V_per_m2": 5.58, "asymmetry": 0.63, "isotope": "17O", "quadrupole_coupling_size_MHz": 3.45, "highest_NQR_line_MHz": 0.97}}}, "structure": {"cell": {"a": 6.041, "b": 6.302, "c": 9.594}, "sites": [["Ag", "4c", 0.0278, 0.2466, 0], ["Ag", "4c", 0.2467, 0.4989, 0.257], ["Bi", "2a", 0, 0, 0.3555], ["Bi", "2b", 0, 0.5, 0.646], ["O", "4c", 0.1086, 0.7862, 0.5076], ["O", "4c", 0.1738, 0.8156, 0.1969], ["O", "4c", 0.197, 0.6786, 0.8187]], "relaxed_in": "r²SCAN", "starting_structure": "a measured one from the Crystallography Open Database"}, "ground_state": {"method": "r²SCAN", "program": "dft", "energy_above_hull_meV_per_atom": 0, "magnetic_order": "none"}, "notes_on_the_results": {"notes": ["By Löwdin's projections, Bi1's p orbital along the axis of Vzz holds 0.56 electrons, and the two across it 0.57 each on average; Bi2's p orbital along the axis of Vzz holds 0.54 electrons, and the two across it 0.54 each on average. These counts move charge from anions to cations, so they compare only between sites with like neighbours, and to about 0.03 electron. In our tests an imbalance of under 0.2 electron followed the gradient poorly.", "The remaining notes are on the crystal's structure and ground state.", "The crystal's relaxation began in space group Pc with 24 atoms in the primitive cell, and ended within 0.03 Å of the higher symmetry of space group Pnn2."]}, "run_times": {"this_property": ["r²SCAN single point with electric field gradients (24 atoms, 96 k-points, 800 eV cutoff): 59 s on 16 vCPUs (AMD EPYC).", "r²SCAN single point (24 atoms, 96 k-points): 32 s on 16 vCPUs (AMD EPYC).", "Together these used 24 vCPU-minutes."]}}